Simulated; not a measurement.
{"formula": "Hf2V3Ge", "space_group": "P6_3/mmc", "property": "Bader charges", "method": {"name": "r²SCAN, with Bader's analysis of the density", "program": "our DFT code", "known_error": "In our tests on over 100 crystals, our DFT code's and VASP's mean charges of an element differed by 0.01 e in the median, and by about 0.3 e at most, in perchlorates, where our DFT code's match a calculation with all the electrons."}, "notes": ["Sites are numbered by element in the order of the structure's list, and are given only where an element's atoms differ by 0.05 e or more.", "A range is over the atoms of one site, which the magnetic order or its distortion makes unlike.", "A Bader charge is not an oxidation state: in a salt it's usually smaller, and in an alloy it also counts how the atoms share the space.", "Our own script averages the atoms' charges, and gives any maximum of the density on a bond between two like atoms of a non-metal or metalloid to those atoms.", "Electrons between the atoms, as in an electride, count as an atom's unless the density has a maximum there.", "The values leave out spin–orbit coupling.", "The remaining notes are on the crystal's structure and ground state.", "r²SCAN can give a metal moments that are too large, or that the real one lacks, and can choose the wrong order."], "caution": "The crystal's structure or ground state is in some doubt; see the notes after the results.", "structure": {"cell": {"a": 5.242, "c": 8.459}, "sites": [["Hf", "4f", "1/3", "2/3", 0.058], ["V", "6h", 0.8234, 0.6468, 0.25], ["Ge", "2a", 0, 0, 0]], "relaxed_in": "r²SCAN", "starting_structure": "a calculated one from the Materials Project"}, "values": {"mean_charges_e": {"Hf": 1.09, "V": -0.2, "Ge": -1.58}, "charges_of_unlike_sites_e": {"V": {"from": -0.24, "to": -0.18}}, "mean_basin_volumes_Å3": {"Hf": 16.3, "V": 15.5, "Ge": 21.5}}, "ground_state": {"method": "r²SCAN", "program": "our DFT code", "energy_above_hull_meV_per_atom": 41, "magnetic_order": "ferrimagnetic"}, "notes_on_the_results": {"notes": ["The remaining notes are on the crystal's structure and ground state.", "In its magnetic order, a distortion strains the crystal by up to 0.4% and shifts atoms by up to 0.03 Å, which is averaged out in the structure that is given."]}, "run_times": {"this_property": ["Our DFT code, r²SCAN single point with Bader charges (12 atoms, 500 k-points, spin-polarised): 2.5 min on 16 vCPUs (Intel Xeon)."]}}